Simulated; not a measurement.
{"formula": "Rb3Ce2SnS6", "space_group": "C2/m", "property": "plasma frequency and Fermi velocity", "method": {"name": "r²SCAN+rVV10", "program": "The DFT code and BoltzTraP2 26.3.1", "known_error": "In our tests on 28 metals, its plasma frequencies missed the measured ones by 13% in the median and were mostly too high, most of all in the magnets Fe and FeSn, at 1.7 and 2.6 times the measured."}, "notes": ["BoltzTraP2 interpolated the bands from 251 irreducible k-points. The sums over the Fermi surface are at 300 K, without spin–orbit coupling. The plasma frequency is Drude's, unscreened. All electrons are taken to have one mean free path λ, which isn't calculated. Correlations that make electrons heavier are left out.", "These are the figures of the magnetic order that is given, and can change much with that order.", "Where Ce's 4f states lie at the Fermi level, their correlation can make the real velocity and plasma frequency far lower.", "The remaining notes are on the crystal's structure and ground state.", "r²SCAN leaves the 4f electron of trivalent Ce at the Fermi level, which can make an insulator a metal. A partly filled 4f shell has several states in r²SCAN, and a calculation can end in one that is up to 0.1 eV per atom above the lowest.", "r²SCAN+rVV10 can give a metal moments that are too large, or that the real one lacks, and can choose the wrong order."], "caution": "Some of these results are doubtful; see the notes after them.", "values": {"plasma_frequency_eV": 0.02, "rms_fermi_velocity_1e5_m_per_s": 0.01, "resistivity_times_mean_free_path_1e-16_ohm_m2": null, "lowest_plasma_frequency_eV": 0.01, "highest_plasma_frequency_eV": 0.02, "resistivity_times_mean_free_path_along_best_axis_1e-16_ohm_m2": null, "resistivity_times_mean_free_path_along_worst_axis_1e-16_ohm_m2": null}, "structure": {"cell": {"a": 7.282, "b": 12.598, "c": 7.9, "beta": 107.81}, "sites": [["Rb", "2a", 0, 0, 0], ["Rb", "4g", 0, 0.3397, 0], ["Ce", "4h", 0, 0.1672, 0.5], ["Sn", "2d", 0, 0.5, 0.5], ["S", "4i", 0.2189, 0, 0.6948], ["S", "8j", 0.2392, 0.3268, 0.6976]], "relaxed_in": "r²SCAN+rVV10", "starting_structure": "a calculated one from the Alexandria database"}, "ground_state": {"method": "r²SCAN+rVV10", "program": "dft", "energy_above_hull_meV_per_atom": 27, "magnetic_order": "antiferromagnetic", "kind_of_order_is_decided_in_this_method": false}, "notes_on_the_results": {"notes": ["The plasma frequency is 0.02 eV at 2° from a and 0.01 across that direction, with a root mean square of 0.02. On their own k-mesh, these sums have 1.51 states per eV and atom at the Fermi level.", "The resistivity times λ is 1500 × 10⁻¹⁶ Ω m² at 2° from a, 4700 along b and 5200 at 2° from the normal to the ab plane, with a harmonic mean of 2800. A product of over 999 isn't given as a value, since it is only rough, and the k-mesh's noise can make it far too low.", "A plasma frequency under 0.2 eV may be mostly the k-mesh's noise.", "The remaining notes are on the crystal's structure and ground state.", "The magnetic order is undecided, since the states that were compared may fill their orbitals differently.", "The ground state's Fermi level lies less than 0.1 eV above a gap of about 0.3 eV, with 2 electrons between them for every 24 atoms, and less than 0.1 eV below a gap of about 0.7 eV, with 2 holes between them for every 24 atoms."]}, "run_times": {"this_property": ["r²SCAN+rVV10 single point with band energies, 5 runs (24 atoms, 147 k-points, spin-polarised): from 2.1 min (bands at 39 k-points) to 5.5 min (bands at 320 k-points) on 16 vCPUs, summing to 18 min.", "BoltzTraP2, band interpolation and Boltzmann transport, 3 runs (24 atoms, 8 bands): from 2 s (39 irreducible k-points) to 2 s (251 irreducible k-points) on 4 vCPUs (Intel Xeon), summing to 6 s.", "Together these used 4.9 vCPU-hours."]}}